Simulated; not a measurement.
{"formula": "NaCdAs", "space_group": "Pnma", "property": "point defect", "of": {"defect": "Cd vacancy"}, "method": {"name": "HSE06 supercell at one k-point, with the atoms held where r²SCAN left them after a search in PBEsol, and corrected for its size", "program": "VASP 6.6.1, with our DFT code for the band gap and the permittivities, and pydefect 0.10.1 for the correction", "known_error": "This sort of defect wasn't checked systematically, but donors' levels deeper than 0.1 eV were 0.3 eV from measured ones on average, and anion vacancies' 0.5 eV; those tests had no host whose gap r²SCAN closes."}, "notes": ["Charges from +2 to −2 were calculated, in a supercell of 48 atoms whose images lie 11.1 Å apart. There, at one mean-value k-point, away from Γ, VASP relaxed 23 defect structures with PBEsol, and then, with r²SCAN, the best at each charge that the defect held. A relaxation stops, often at its first step in the second functional, once it is predicted to gain under 4 meV more in the first or 8 meV in the second, and that gain is counted. One that runs out of steps may have up to 50 meV left. The size correction (after Kumagai and Oba) uses a static permittivity of 22, from our DFT code's perturbation theory with r²SCAN. That functional gives this crystal a direct gap of only 0.09 eV, so the permittivity is a rough one, from a coarse k-mesh that avoids the points of high symmetry.", "At a charge of 0 or above, the vacancy's holes can bond the anions around it in many ways. So further starting structures brought those anions together, or moved one towards the empty site. The most promising new structures, if any, were also relaxed in r²SCAN, and count where it finds them clearly lower. A still lower one isn't ruled out.", "A shallow level's depth isn't the hybrid's own, since the model takes its mass and permittivity from the study in r²SCAN."], "caution": "The crystal's structure or ground state is in some doubt; see the notes after the results.", "structure": {"cell": {"a": 7.549, "b": 4.461, "c": 8.071}, "sites": [["Na", "4c", 0.018, 0.25, 0.1741], ["Cd", "4c", 0.1507, 0.25, 0.5749], ["As", "4c", 0.2782, 0.25, 0.8912]], "relaxed_in": "r²SCAN", "starting_structure": "a measured one from the Crystallography Open Database"}, "values": {"host_band_gap_eV": 0.23, "stable_charges": [0, -1, -2], "transition_levels": [{"charges": "0/-1", "above_valence_band_eV": 0.02, "below_conduction_band_eV": 0.22, "kind": "shallow acceptor"}, {"charges": "-1/-2", "above_valence_band_eV": 0.08, "below_conduction_band_eV": 0.16, "kind": "shallow acceptor"}]}, "ground_state": {"method": "r²SCAN", "program": "our DFT code", "energy_above_hull_meV_per_atom": 0, "magnetic_order": "none"}, "notes_on_the_results": {"notes": ["VASP then ran HSE06 on two of the defect's structures and on the perfect cell, with the atoms held. Those are the states that were stable in r²SCAN or might become so, and the hybrid hasn't tested any other charge. The valence-band top is the perfect cell's highest level, moved by r²SCAN's step from its k-point to the true top, and the gap of 0.2 eV is HSE06's by our DFT code.", "As the Fermi level rises through the gap, the defect's charge goes from 0 to −1, then −2. (0/−1) is shallow: no deeper state of its hole was found, and a hydrogen-like model with a calculated band mass of 0.67 free-electron masses binds it by roughly 0.019 eV. (−1/−2) is shallow: no deeper state of its hole was found, and a hydrogen-like model with a calculated band mass of 0.67 free-electron masses binds it by roughly 0.076 eV. No positive state was found to be stable in the gap.", "Counting from the valence-band top, the study from r²SCAN's energies, in the same gap, has (0/−1) shallow, about 0.019 eV from the valence-band top by a hydrogen-like model; (−1/−2) shallow, about 0.076 eV from the valence-band top by a hydrogen-like model.", "At a charge of −2, its 4 nearest As (at first 2.73 to 2.82 Å away) move about 0.05 Å outwards, and its 2 nearest Na (at first 3.27 Å away) move about 0.3 Å inwards.", "In HSE06 some of the charge is in a band at a charge of −1, so that state is left out.", "These further numbers aren't settled. A state at a charge of −1 isn't counted, since some of the charge is in a band. If it is counted, then by HSE06's own states, at −1 and −2, (−1/−2) lies 0.01 eV inside the conduction band, and the charge is −1 throughout the gap. The energy of so spread a hole depends on the cell. At its one k-point, the perfect crystal's highest filled level lies 0.19 eV below the valence-band top, and the hole gains up to 0.12 eV by exchange with itself.", "The remaining notes are on the crystal's structure and ground state.", "Learned potentials relaxed some other structures of this formula and put them higher, and DFT didn't calculate them, so one may still be lower.", "In r²SCAN, a gap as narrow as this crystal's is often half the real one, or less."]}, "run_times": {"this_property": ["Our DFT code, r²SCAN single point (12 atoms, 45 k-points): 13 s on 4 vCPUs (AMD EPYC).", "Our DFT code, HSE06 single point (12 atoms, 54 k-points): 41 s on 16 vCPUs (AMD EPYC).", "Our DFT code, HSE06 single point with band energies, 2 runs (12 atoms, 54 k-points, bands at 4 k-points): 80 to 98 s each on 16 vCPUs (AMD EPYC).", "Our DFT code, r²SCAN single point with band energies (12 atoms, 72 k-points, bands at 4 k-points): 19 s on 4 vCPUs (Intel Xeon).", "Our DFT code, r²SCAN DFPT permittivity and Born charges with their ground state (12 atoms, 45 k-points): 3.4 min on 16 vCPUs (AMD EPYC).", "Our DFT code, r²SCAN DFPT Γ-point phonons with their ground state (12 atoms, 45 k-points): 11 min on 16 vCPUs (AMD EPYC).", "pydefect, finite-size charge corrections, 21 runs: 1 to 3 s each on 4 vCPUs, summing to 38 s.", "Its runs, timed or not, include those on the perfect crystal, and the semilocal search for the defect's structures."]}}